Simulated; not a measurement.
{"formula": "CsF", "space_group": "Fm-3m", "property": "the band gap in the modified Becke–Johnson potential, a semilocal stand-in for a hybrid", "method": {"name": "the mBJ potential, starting from the crystal as relaxed in r²SCAN", "program": "VASP 6.6.1", "run_in": "mBJ", "in_general": "Tran and Blaha's potential (2009) is made for gaps. It is self-consistent on the ground state's structure and magnetic order, without spin–orbit coupling. In our tests against measured gaps, it erred by 0.2 eV without bias for 29 common s–p semiconductors, where r²SCAN was 0.55 too low. mBJ averaged 0.7 too low for wide-gap insulators, 0.4 for empty d shells and 1.3 for copper(I). Open d shells can be far off. VASP gives the potential and its levels, and our own scripts find the band edges.", "caveats": ["The authors of mBJ fitted its two parameters to the measured band gaps of 23 solids, and this crystal may have been among them."]}, "structure": {"cell": {"a": 6.012}, "sites": [["Cs", "4a", 0, 0, 0], ["F", "4b", 0.5, 0.5, 0.5]], "relaxed_in": "r²SCAN", "starting_structure": "a measured one from the Crystallography Open Database"}, "values": {"band_gap_in_mBJ_in_eV": 7.61, "excess_of_the_least_direct_gap_over_the_band_gap_in_mBJ_in_eV": 0}, "notes_on_the_results": {"notes": ["Band gap in mBJ, by VASP, on the structure that r²SCAN gave: 7.61 eV, direct, at X.", "The potential's strength c, which follows from the cell's mean of |∇ρ|/ρ, is 1.42. Becke and Johnson's own potential has c = 1.", "Band gap in r²SCAN itself, by our DFT code in the ground state: 6.14 eV, indirect, from X to Γ."]}, "run_times": {"this_calculation": ["VASP, mBJ ground state and band-edge search (2 atoms, 6×6×6 k-mesh): 35 s on 16 vCPUs (AMD EPYC)."]}}